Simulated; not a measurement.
{"formula": "Ba2OsO6", "space_group": "Fm-3m", "property": "elastic stiffness", "method": {"name": "r²SCAN, from the stresses under strains of about 1% with the atoms relaxed, at 0 K", "program": "dft", "known_error": "In our tests of r²SCAN on semiconductors and insulators without moments, the bulk modulus was typically 6% from the measured one (167 crystals), and the shear modulus 4%, mostly too high (57)."}, "notes": ["The constants are the independent ones, in Voigt's notation.", "The first three moduli are a polycrystal's, as Hill's means of Reuss's and Voigt's bounds, and they give the sound speeds and the Debye temperature. The hydrostatic bulk modulus is a single crystal's, in the limit of zero pressure. The minimum conductivity is Cahill's estimate of what vibrations alone would carry in the same solid fully disordered, at high temperature, and isn't the crystal's.", "An elastically stable crystal can still have unstable vibrations.", "The values leave out spin–orbit coupling.", "The remaining notes are on the crystal's structure and ground state.", "The gap in r²SCAN is typically 20 to 30% too narrow, by our tests."], "values": {"bulk_modulus_GPa": 64.0, "shear_modulus_GPa": 26.3, "young_modulus_GPa": 69.4, "poisson_ratio": 0.32, "elastically_stable": true, "elastic_constants_GPa": {"C11": 94.5, "C12": 48.8, "C44": 28.9}, "density_g_per_cm3": 6.73, "hydrostatic_bulk_modulus_GPa": 64.0, "bulk_modulus_bounds_GPa": [64.0, 64.0], "shear_modulus_bounds_GPa": [26.1, 26.5], "universal_anisotropy_index": 0.07, "bulk_over_shear_modulus": 2.43, "young_moduli_along_x_y_z_GPa": [61.3, 61.3, 61.3], "linear_compressibilities_along_x_y_z_per_TPa": [5.21, 5.21, 5.21], "longitudinal_sound_speed_km_per_s": 3.84, "transverse_sound_speed_km_per_s": 1.98, "mean_sound_speed_km_per_s": 2.21, "debye_temperature_K": 265, "minimum_lattice_thermal_conductivity_W_per_m_K": 0.7}, "structure": {"cell": {"a": 8.21}, "sites": [["Ba", "8c", 0.25, 0.25, 0.25], ["Os", "4a", 0, 0, 0], ["O", "24e", 0.225, 0, 0]], "relaxed_in": "r²SCAN", "starting_structure": "a calculated one, made by putting other elements into a structure from the Materials Project or the Crystallography Open Database and relaxing it with the learned potential PET-OMat"}, "ground_state": {"method": "r²SCAN", "program": "dft", "energy_above_hull_meV_per_atom": 42, "magnetic_order": "none"}, "notes_on_the_results": {"notes": ["The remaining notes are on the crystal's structure and ground state.", "The crystal lies 42 meV per atom above another structure of this formula, one from our own calculations in space group P-3m1."]}, "run_times": {"this_property": ["r²SCAN relaxation in a fixed cell for the elastic constants, 3 runs (9 atoms, 5×5×5 k-mesh): from 9 s (1 step) to 23 s (4 steps) on 4 vCPUs (Intel Xeon), summing to 47 s."]}}